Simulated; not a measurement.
{"formula": "KTcCl3", "space_group": "C2/c", "property": "effective masses", "method": {"name": "r²SCAN+rVV10 without spin–orbit coupling or phonons, as the bare bands' conductivity masses, averaged over each edge's carriers at 300 K", "program": "The DFT code and BoltzTraP2 26.3.1"}, "notes": ["A carrier's mass is the harmonic mean over directions.", "The distance to the next band is the least at one k-point, among the states within 0.1 eV of the edge.", "Values are capped at 50 mₑ. A heavier mass is only rough, and the interpolation's noise can make it far too light.", "Coordinates of k are in the reciprocal axes of the conventional cell.", "The remaining notes are on the crystal's structure and ground state.", "The gap of a halide in r²SCAN+rVV10 is typically 25 to 35% too narrow, by our tests."], "caution": "Some of these results are doubtful; see the notes after them.", "structure": {"cell": {"a": 8.258, "b": 13.81, "c": 8.631, "beta": 93.27}, "sites": [["K", "8f", 0.0433, 0.1658, 0.4901], ["Tc", "8f", 0.0921, 0.4498, 0.1761], ["Cl", "8f", 0.053, 0.3916, 0.5578], ["Cl", "8f", 0.1837, 0.0169, 0.1711], ["Cl", "8f", 0.221, 0.2938, 0.2082]], "relaxed_in": "r²SCAN+rVV10", "starting_structure": "a calculated one from the Materials Project"}, "values": {"electron_mass_mₑ": 18, "electron_masses_by_direction_mₑ": {"at 6° from the normal to the ab plane": 7.5, "along b": 49, "at 6° from a": "over 50"}, "electron_density_of_states_mass_mₑ": 18, "effective_density_of_conduction_states_at_300_K_per_cm3": 1.9e+21, "conduction_bottom_at": "zone-boundary point k = (0.5, 0.5, 0)", "distance_to_the_next_conduction_band_eV": 0.0, "hole_mass_mₑ": 9.6, "hole_masses_by_direction_mₑ": {"at 6° from [101]": 6.0, "along b": 8.7, "at 3° from [10−1]": 35}, "hole_density_of_states_mass_mₑ": 11, "effective_density_of_valence_states_at_300_K_per_cm3": 9.4e+20, "valence_top_at": "Γ", "distance_to_the_next_valence_band_eV": 0.0}, "ground_state": {"method": "r²SCAN+rVV10", "program": "dft", "energy_above_hull_meV_per_atom": 57, "magnetic_order": "none"}, "notes_on_the_results": {"notes": ["Electrons, whose edge lies at the zone-boundary point k = (0.5, 0.5, 0): 7.54 mₑ at 6° from the normal to the ab plane, 48.9 along b and 73 at 6° from a, with a harmonic mean of 18.0. Their density-of-states mass, with all bands and valleys, is 17.8 mₑ. At the edge's own wavevector, the next band lies 0.08 eV higher. Among the states within 0.1 eV of the edge, that vertical distance falls to zero.", "HSE06 puts the conduction bottom near k = (0.28, 0.76, 0.11), so the electrons' masses may differ from these.", "With spin–orbit coupling the valence top is at a point near k = (0.15, 0, −0.27), so the holes' masses may differ from these.", "A check of the slopes at some points suggests that the interpolation makes the holes about 10% too heavy.", "The remaining notes are on the crystal's structure and ground state.", "The crystal's relaxation began in space group Cc with 20 atoms in the primitive cell, and ended within 0.03 Å of the higher symmetry of space group C2/c."], "on_the_method": {"known_error": "We have no test on bands as narrow as its electrons' and holes', whose masses depend strongly on the functional, and whose real carriers often hop as small polarons."}}, "run_times": {"this_property": ["r²SCAN+rVV10 single point with band energies, 5 runs (20 atoms, 3×3×3 k-mesh): from 18 s (bands at 26 k-points) to 80 s (bands at 320 k-points) on 16 vCPUs (AMD EPYC), summing to 4.3 min.", "r²SCAN+rVV10 single point with band energies (20 atoms, 3×3×3 k-mesh, bands at 1 k-point): 20 s on 4 vCPUs (AMD EPYC).", "BoltzTraP2, band interpolation and Boltzmann transport (20 atoms, 13 bands, 269 irreducible k-points): 6 s on 4 vCPUs (AMD EPYC).", "Together these used 70 vCPU-minutes."]}}